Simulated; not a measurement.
{"formula": "Na2HgSI2", "space_group": "Cmcm", "property": "electric field gradients and quadrupole couplings", "method": {"name": "r²SCAN+rVV10", "program": "dft", "known_error": "These runs use's own PAW data, which differ from the ground state's."}, "notes": ["The gradients are for atoms at rest. Vzz is the tensor's principal value of largest size. A coupling is the size of eQVzz/h, for the isotope's tabulated quadrupole moment Q (Stone, IAEA, INDC(NDS)-0833, 2021).", "Spin–orbit coupling is left out, which can move the gradients at and beside Hg and I. In our tests it moved some heavy elements' by next to nothing, and Bi's in Bi₂Se₃ by over half.", "We haven't compared a gradient at Hg with measurement, so the known error doesn't cover it.", "The remaining notes are on the crystal's structure and ground state.", "The gap in r²SCAN+rVV10 is typically 20 to 30% too narrow, by our tests.", "With spin–orbit coupling a gap in r²SCAN+rVV10 is usually too narrow, so it needn't be nearer the real one than the gap without."], "caution": "Some of these results are doubtful; see the notes after them.", "values": {"sites": {"Na": {"Vzz_1e21_V_per_m2": -0.45, "asymmetry": 0.86, "isotope": "23Na", "quadrupole_coupling_size_MHz": 1.14, "highest_NQR_line_MHz": 0.638}, "Hg": {"Vzz_1e21_V_per_m2": -70.3, "asymmetry": 0.17, "Vzz_axis": "towards a neighbouring S", "isotope": "201Hg", "quadrupole_coupling_size_MHz": 658, "highest_NQR_line_MHz": 330}, "S": {"Vzz_1e21_V_per_m2": -16.8, "asymmetry": 0.12, "isotope": "33S", "quadrupole_coupling_size_MHz": 28.2, "highest_NQR_line_MHz": 14.1}, "I": {"Vzz_1e21_V_per_m2": -4.24, "asymmetry": 0.46, "isotope": "127I", "quadrupole_coupling_size_MHz": 70.5, "highest_NQR_line_MHz": 20.4}}}, "structure": {"cell": {"a": 17.874, "b": 6.379, "c": 6.596}, "sites": [["Na", "8g", 0.1624, 0.2701, 0.25], ["Hg", "4a", 0, 0, 0], ["S", "4c", 0, 0.2646, 0.25], ["I", "8g", 0.1604, 0.7623, 0.25]], "relaxed_in": "r²SCAN+rVV10", "starting_structure": "a calculated one, made by putting other elements into a structure from the Materials Project or the Crystallography Open Database and relaxing it with the learned potential PET-OMat"}, "ground_state": {"method": "r²SCAN+rVV10", "program": "dft", "energy_above_hull_meV_per_atom": 23, "magnetic_order": "none"}, "notes_on_the_results": {"notes": ["Where the asymmetry is near 1, Vzz's sign and axis say little.", "The remaining notes are on the crystal's structure and ground state.", "The crystal's relaxation moved far from the starting structure."]}, "run_times": {"this_property": ["r²SCAN+rVV10 single point with electric field gradients (12 atoms, 120 k-points): 42 s on 4 vCPUs (Intel Xeon)."]}}